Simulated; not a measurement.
{"material": "LaScO₃/Sr₀.₅Pb₀.₅SnO₃ on Sr₀.₅Pb₀.₅SnO₃(001)", "family": "junctions of perovskite oxides", "design": {"substrate": "Sr0.5Pb0.5SnO3", "face": "001", "first": "LaScO3", "second": "Sr0.5Pb0.5SnO3"}, "junction": "LaScO₃/Sr₀.₅Pb₀.₅SnO₃ on Sr₀.₅Pb₀.₅SnO₃(001)", "structure": "perovskite", "substrate": "Sr₀.₅Pb₀.₅SnO₃", "face": "(001)", "method": {"program": "dft", "version": "0.2.0 for most permittivities and relaxations of superlattices", "settings": "PAW at 520 eV. Each layer is relaxed in r²SCAN as a strained bulk crystal. Its band edges are those of a dielectric-dependent hybrid, which is PBE0 with its share of exact exchange set once to the inverse of the layer's electronic permittivity in r²SCAN. r²SCAN adds the shifts from a finer k-mesh and from spin–orbit coupling. The potentials at the atoms of an r²SCAN superlattice line up the two layers, whose middles are held while the interfaces relax, and the barriers are the mean of its two interfaces'."}, "check_against_measurements": {"summary": "The barrier for holes was compared with five measured junctions (Schafranek et al., 2011; Treske et al., 2015; Baniecki et al., 2017; Kim et al., 2019; Hoffmann et al., 2026), which are too few for a verdict. Two of the five are photoemission values that their authors think 0.3 and 0.4 eV too small, and two more junctions were left out since laboratories disagree. Its mean error was 0.58 eV in a value, more than the measured values' mean size of 0.34 eV, and 0.43 eV in a change between two junctions, which beats predicting no change (0.73 eV) only through one of the five. Two barriers calculated as 1.1 eV were measured as 0.16 and 0.30 eV, and one calculated as −0.54 eV as 0.15 eV. HSE06, which hadn't been chosen beforehand, did better on the same five, with 0.37 eV in a value and 0.16 eV in a change. The barrier for electrons did worse than predicting no change, with a mean error of 1.2 eV on six junctions, whose values were derived from valence offsets and gaps, or from tunnelling fits that their authors call underestimates (Kim et al., 2017 and 2019; Cho et al., 2021). Alloys and the gaps are unchecked.", "properties": {"barrier for holes": {"bar": "missed, with too few cases, an error in a change of 0.43 eV, against a bar of 0.35 and 0.73 for predicting no change, and an error in a value of 0.58 eV, against a bar of 0.17", "least_change_taken_as_resolved": "0.75 eV"}}, "failed": {"barrier for electrons": "an error in a change of 0.83 eV, against a bar of 0.13 and 0.27 for predicting no change"}}, "warnings": "An alloy is one small ordered cell, the interfaces are undoped, and the atoms don't vibrate. Whether a layer could be grown, or would relax its strain, separate or take another structure, is untested. Each bulk layer keeps a centre of inversion, so a ferroelectric is calculated unpolarised. The superlattice's free planes can polarise. In five junctions with a titanate, barring their moves in the plane changed the r²SCAN line-up by up to 0.05 eV. Relaxed in the DFT code's r²SCAN, eleven alloys' lattice constants lay from 0.1% below to 0.8% above the interpolated ones, so an alloy's strains can be out by that much. Two B cations in equal amounts are in rock-salt order, whose gap may be far from a random alloy's. The layers share an AO plane at one interface and a BO₂ plane at the other, and the barriers are the mean of the two. Those planes leave no charge even where the cations' valences differ, so any electron gas is left out.", "definitions": "The barrier for electrons is the second layer's conduction edge less the first's, and that for holes is the first's valence edge less the second's. Of the four methods, the last is the result, and the only one that the check against measurements speaks of. The substrate only sets the lattice in the plane. Strain is positive under tension, against a lattice that in an alloy is interpolated linearly between calculated ones.", "barriers_from_the_first_layer_into_the_second_eV": {"r²SCAN": {"electrons": -1.907, "holes": -0.298}, "HSE06": {"electrons": -2.433, "holes": -0.427}, "dielectric-dependent hybrid": {"electrons": -2.422, "holes": -0.441}, "that hybrid with spin–orbit coupling": {"electrons": -2.44, "holes": -0.432}}, "calculated_alignment": "straddling (type I)", "layers": [{"material": "LaScO₃", "is_an_ordered_model_of_an_alloy": false, "strains_along_the_cell_vectors_in_the_plane_percent": [0.14, 0.14], "principal_strains_in_the_plane_percent": [0.14, 0.14], "strain_along_the_growth_percent": -0.22, "mean_bonds_A": {"Sc–O": 2.105}, "mean_B_O_B_angles_degrees": {"in the plane": 149.4, "across the plane": 147.3}, "electronic_permittivity_r2scan": 4.64, "share_of_exact_exchange": 0.216, "orbitals_of_the_edges_r2scan": {"valence": {"O 2p": 0.96, "La 5p": 0.011, "La 5d": 0.019, "La 4f": 0.006}, "conduction": {"O 2p": 0.022, "Sc 3d": 0.63, "La 5d": 0.098, "La 4f": 0.25}}, "gap_eV": {"r²SCAN": 4.432, "HSE06": 5.77, "dielectric-dependent hybrid": 6.166, "that hybrid with spin–orbit coupling": 6.162}, "structure_before_relaxing_A": {"symbols": ["O", "O", "O", "O", "O", "O", "O", "O", "O", "O", "O", "O", "Sc", "Sc", "Sc", "Sc", "La", "La", "La", "La"], "cell": [[5.741, 0.0, 0.0], [0.0, 5.741, 0.0], [0.0, 0.0, 8.10022]], "positions": [[1.291725, 1.578775, -0.202523], [4.162225, 1.291725, 0.202523], [1.578775, 4.449275, -0.202523], [4.449275, 4.162225, 0.202523], [0.287026, 0.0, 2.025055], [2.583474, 2.8705, 2.025055], [1.291725, 1.578775, 4.252633], [4.162225, 1.291725, 3.847587], [1.578775, 4.449275, 4.252633], [4.449275, 4.162225, 3.847587], [-0.287026, 0.0, 6.075165], [3.157526, 2.8705, 6.075165], [0.0, 0.0, 0.0], [2.8705, 2.8705, 0.0], [0.0, 0.0, 4.05011], [2.8705, 2.8705, 4.05011], [2.8705, 0.0, 2.025055], [0.0, 2.8705, 2.025055], [2.8705, 0.0, 6.075165], [0.0, 2.8705, 6.075165]]}, "structure_after_relaxing_A": {"symbols": ["O", "O", "O", "O", "O", "O", "O", "O", "O", "O", "O", "O", "Sc", "Sc", "Sc", "Sc", "La", "La", "La", "La"], "cell": [[5.741, 0.0, 0.0], [0.0, 5.741, 0.0], [0.0, 0.0, 8.089091]], "positions": [[1.183513, 1.693946, 7.666045], [4.054013, 1.176554, 0.423046], [1.686987, 4.564446, 7.666045], [4.557487, 4.047054, 0.423046], [0.565814, 0.176701, 2.022273], [2.304686, 3.047201, 2.022273], [1.183513, 1.693946, 4.467591], [4.054013, 1.176554, 3.6215], [1.686987, 4.564446, 4.467591], [4.557487, 4.047054, 3.6215], [5.175186, -0.176701, 6.066818], [3.436314, 2.693799, 6.066818], [0.0, -0.0, -0.0], [2.8705, 2.8705, -0.0], [0.0, 0.0, 4.044546], [2.8705, 2.8705, 4.044546], [2.925063, -0.230819, 2.022273], [-0.054563, 2.639681, 2.022273], [2.815937, 0.230819, 6.066818], [0.054563, 3.101319, 6.066818]]}}, {"material": "Sr₀.₅Pb₀.₅SnO₃", "is_an_ordered_model_of_an_alloy": true, "strains_along_the_cell_vectors_in_the_plane_percent": [0.0, 0.0], "principal_strains_in_the_plane_percent": [-0.0, -0.0], "strain_along_the_growth_percent": -0.04, "mean_bonds_A": {"Sn–O": 2.064}, "mean_B_O_B_angles_degrees": {"in the plane": 159.1, "across the plane": 158.7}, "electronic_permittivity_r2scan": 4.73, "share_of_exact_exchange": 0.211, "orbitals_of_the_edges_r2scan": {"valence": {"O 2p": 0.749, "Sn 5p": 0.009, "Pb 6s": 0.234}, "conduction": {"O 2s": 0.147, "O 2p": 0.262, "Sn 5s": 0.53, "Sr 5s": 0.016, "Pb 6s": 0.041}}, "gap_eV": {"r²SCAN": 2.227, "HSE06": 2.91, "dielectric-dependent hybrid": 3.304, "that hybrid with spin–orbit coupling": 3.29}, "structure_before_relaxing_A": {"symbols": ["O", "O", "O", "O", "O", "O", "O", "O", "O", "O", "O", "O", "Sn", "Sn", "Sn", "Sn", "Sr", "Pb", "Sr", "Pb"], "cell": [[5.741, 0.0, 0.0], [0.0, 5.741, 0.0], [0.0, 0.0, 8.119]], "positions": [[1.291725, 1.578775, -0.202975], [4.162225, 1.291725, 0.202975], [1.578775, 4.449275, -0.202975], [4.449275, 4.162225, 0.202975], [0.28705, 0.0, 2.02975], [2.58345, 2.8705, 2.02975], [1.291725, 1.578775, 4.262475], [4.162225, 1.291725, 3.856525], [1.578775, 4.449275, 4.262475], [4.449275, 4.162225, 3.856525], [-0.28705, 0.0, 6.08925], [3.15755, 2.8705, 6.08925], [0.0, 0.0, 0.0], [2.8705, 2.8705, 0.0], [0.0, 0.0, 4.0595], [2.8705, 2.8705, 4.0595], [2.8705, 0.0, 2.02975], [0.0, 2.8705, 2.02975], [2.8705, 0.0, 6.08925], [0.0, 2.8705, 6.08925]]}, "structure_after_relaxing_A": {"symbols": ["O", "O", "O", "O", "O", "O", "O", "O", "O", "O", "O", "O", "Sn", "Sn", "Sn", "Sn", "Sr", "Pb", "Sr", "Pb"], "cell": [[5.741, 0.0, 0.0], [0.0, 5.741, 0.0], [0.0, 0.0, 8.115604]], "positions": [[1.287262, 1.582371, 7.800512], [4.112065, 1.24575, 0.253524], [1.628935, 4.49525, 7.86208], [4.453738, 4.158629, 0.315092], [0.378753, 0.066716, 2.028901], [2.495457, 2.912011, 2.028901], [1.287262, 1.582371, 4.372894], [4.112065, 1.24575, 3.804278], [1.628935, 4.49525, 4.311326], [4.453738, 4.158629, 3.74271], [5.362247, -0.066716, 6.086703], [3.245543, 2.828989, 6.086703], [0.0, 0.0, -0.0], [2.8705, 2.8705, -0.0], [0.0, 0.0, 4.057802], [2.8705, 2.8705, 4.057802], [2.8963, -0.130599, 2.028901], [-0.04305, 2.775096, 2.028901], [2.8447, 0.130599, 6.086703], [0.04305, 2.965904, 6.086703]]}}], "superlattice": {"thicknesses_A": {"LaScO₃": 22.2, "Sr₀.₅Pb₀.₅SnO₃": 26.4}, "atoms_held": [1, 3, 6, 8, 11, 14, 17, 20, 23, 26, 29, 31, 34, 36, 39, 42, 45, 48, 51, 53, 56, 59, 63, 66, 70, 73, 76, 79, 82, 85, 89, 92, 95, 98, 102, 105, 108, 111, 115, 118], "structure_before_relaxing_A": {"symbols": ["O", "O", "O", "O", "O", "O", "O", "O", "O", "O", "O", "O", "O", "O", "O", "O", "O", "O", "O", "O", "O", "O", "O", "O", "O", "O", "O", "O", "O", "O", "O", "O", "O", "Sc", "Sc", "Sc", "Sc", "Sc", "Sc", "Sc", "Sc", "Sc", "Sc", "Sc", "La", "La", "La", "La", "La", "La", "La", "La", "La", "La", "La", "O", "O", "O", "O", "O", "O", "O", "O", "O", "O", "O", "O", "O", "O", "O", "O", "O", "O", "O", "O", "O", "O", "O", "O", "O", "O", "O", "O", "O", "O", "O", "O", "O", "O", "O", "O", "O", "O", "O", "Sn", "Sn", "Sn", "Sn", "Sn", "Sn", "Sn", "Sn", "Sn", "Sn", "Sn", "Sn", "Sn", "Sr", "Sr", "Sr", "Pb", "Pb", "Pb", "Sr", "Sr", "Sr", "Sr", "Pb", "Pb", "Pb"], "cell": [[5.741, 0.0, 0.0], [0.0, 5.741, 0.0], [0.0, 0.0, 48.620713]], "positions": [[1.183513, 1.693946, 48.197667], [1.183513, 1.693946, 7.666045], [1.183513, 1.693946, 15.755136], [4.054013, 1.176554, 8.512137], [4.054013, 1.176554, 16.601228], [1.686987, 4.564446, 48.197667], [1.686987, 4.564446, 7.666045], [1.686987, 4.564446, 15.755136], [4.557487, 4.047054, 8.512137], [4.557487, 4.047054, 16.601228], [0.565814, 0.176701, 2.022273], [0.565814, 0.176701, 10.111364], [0.565814, 0.176701, 18.200455], [2.304686, 3.047201, 2.022273], [2.304686, 3.047201, 10.111364], [2.304686, 3.047201, 18.200455], [1.183513, 1.693946, 4.467591], [1.183513, 1.693946, 12.556682], [1.183513, 1.693946, 20.645773], [4.054013, 1.176554, 3.6215], [4.054013, 1.176554, 11.710591], [4.054013, 1.176554, 19.799682], [1.686987, 4.564446, 4.467591], [1.686987, 4.564446, 12.556682], [1.686987, 4.564446, 20.645773], [4.557487, 4.047054, 3.6215], [4.557487, 4.047054, 11.710591], [4.557487, 4.047054, 19.799682], [5.175186, 5.564299, 6.066818], [5.175186, 5.564299, 14.155909], [3.436314, 2.693799, 6.066818], [3.436314, 2.693799, 14.155909], [3.436314, 2.693799, 22.245], [0.0, -0.0, -0.0], [0.0, -0.0, 8.089091], [0.0, -0.0, 16.178182], [2.8705, 2.8705, 8.089091], [2.8705, 2.8705, 16.178182], [0.0, -0.0, 4.044546], [0.0, -0.0, 12.133637], [0.0, -0.0, 20.222728], [2.8705, 2.8705, 4.044546], [2.8705, 2.8705, 12.133637], [2.8705, 2.8705, 20.222728], [2.925063, 5.510181, 2.022273], [2.925063, 5.510181, 10.111364], [2.925063, 5.510181, 18.200455], [5.686437, 2.639681, 2.022273], [5.686437, 2.639681, 10.111364], [5.686437, 2.639681, 18.200455], [2.815937, 0.230819, 6.066818], [2.815937, 0.230819, 14.155909], [0.054563, 3.101319, 6.066818], [0.054563, 3.101319, 14.155909], [0.054563, 3.101319, 22.245], [1.287262, 1.582371, 23.958809], [1.287262, 1.582371, 32.074413], [1.287262, 1.582371, 40.190017], [4.112065, 1.24575, 24.527425], [4.112065, 1.24575, 32.643029], [4.112065, 1.24575, 40.758633], [4.112065, 1.24575, 0.253524], [1.628935, 4.49525, 24.020377], [1.628935, 4.49525, 32.135981], [1.628935, 4.49525, 40.251585], [4.453738, 4.158629, 24.588993], [4.453738, 4.158629, 32.704597], [4.453738, 4.158629, 40.820201], [4.453738, 4.158629, 0.315092], [0.378753, 0.066716, 26.302802], [0.378753, 0.066716, 34.418406], [0.378753, 0.066716, 42.53401], [2.495457, 2.912011, 26.302802], [2.495457, 2.912011, 34.418406], [2.495457, 2.912011, 42.53401], [1.287262, 1.582371, 28.646795], [1.287262, 1.582371, 36.762399], [1.287262, 1.582371, 44.878003], [4.112065, 1.24575, 28.078179], [4.112065, 1.24575, 36.193783], [4.112065, 1.24575, 44.309387], [1.628935, 4.49525, 28.585227], [1.628935, 4.49525, 36.700831], [1.628935, 4.49525, 44.816435], [4.453738, 4.158629, 28.016611], [4.453738, 4.158629, 36.132215], [4.453738, 4.158629, 44.247819], [5.362247, 5.674284, 22.245], [5.362247, 5.674284, 30.360604], [5.362247, 5.674284, 38.476208], [5.362247, 5.674284, 46.591812], [3.245543, 2.828989, 30.360604], [3.245543, 2.828989, 38.476208], [3.245543, 2.828989, 46.591812], [0.0, 0.0, 24.273901], [0.0, 0.0, 32.389505], [0.0, 0.0, 40.505109], [2.8705, 2.8705, 24.273901], [2.8705, 2.8705, 32.389505], [2.8705, 2.8705, 40.505109], [2.8705, 2.8705, 0.0], [0.0, 0.0, 28.331703], [0.0, 0.0, 36.447307], [0.0, 0.0, 44.562911], [2.8705, 2.8705, 28.331703], [2.8705, 2.8705, 36.447307], [2.8705, 2.8705, 44.562911], [2.8963, 5.610401, 26.302802], [2.8963, 5.610401, 34.418406], [2.8963, 5.610401, 42.53401], [5.69795, 2.775096, 26.302802], [5.69795, 2.775096, 34.418406], [5.69795, 2.775096, 42.53401], [2.8447, 0.130599, 22.245], [2.8447, 0.130599, 30.360604], [2.8447, 0.130599, 38.476208], [2.8447, 0.130599, 46.591812], [0.04305, 2.965904, 30.360604], [0.04305, 2.965904, 38.476208], [0.04305, 2.965904, 46.591812]]}, "structure_after_relaxing_A": {"symbols": ["O", "O", "O", "O", "O", "O", "O", "O", "O", "O", "O", "O", "O", "O", "O", "O", "O", "O", "O", "O", "O", "O", "O", "O", "O", "O", "O", "O", "O", "O", "O", "O", "O", "Sc", "Sc", "Sc", "Sc", "Sc", "Sc", "Sc", "Sc", "Sc", "Sc", "Sc", "La", "La", "La", "La", "La", "La", "La", "La", "La", "La", "La", "O", "O", "O", "O", "O", "O", "O", "O", "O", "O", "O", "O", "O", "O", "O", "O", "O", "O", "O", "O", "O", "O", "O", "O", "O", "O", "O", "O", "O", "O", "O", "O", "O", "O", "O", "O", "O", "O", "O", "Sn", "Sn", "Sn", "Sn", "Sn", "Sn", "Sn", "Sn", "Sn", "Sn", "Sn", "Sn", "Sn", "Sr", "Sr", "Sr", "Pb", "Pb", "Pb", "Sr", "Sr", "Sr", "Sr", "Pb", "Pb", "Pb"], "cell": [[5.741, 0.0, 0.0], [0.0, 5.741, 0.0], [0.0, 0.0, 48.620713]], "positions": [[1.225698, 1.693891, 48.391561], [1.183513, 1.693946, 7.666045], [1.180858, 1.696595, 15.750712], [4.054013, 1.176554, 8.512137], [4.047534, 1.174885, 16.601558], [1.750403, 4.588697, 48.413682], [1.686987, 4.564446, 7.666045], [1.684861, 4.567149, 15.754423], [4.557487, 4.047054, 8.512137], [4.555726, 4.051549, 16.611392], [0.51463, 0.166901, 2.032923], [0.565814, 0.176701, 10.111364], [0.553664, 0.183745, 18.19812], [2.353664, 3.001357, 2.03141], [2.304686, 3.047201, 10.111364], [2.317206, 3.038833, 18.192524], [1.179663, 1.702645, 4.453499], [1.183513, 1.693946, 12.556682], [1.12421, 1.734735, 20.579877], [4.050994, 1.174664, 3.639395], [4.054013, 1.176554, 11.710591], [4.046595, 1.188276, 19.814048], [1.703009, 4.574975, 4.443873], [1.686987, 4.564446, 12.556682], [1.618858, 4.512655, 20.569511], [4.573308, 4.032026, 3.647648], [4.557487, 4.047054, 11.710591], [4.538856, 4.051115, 19.862991], [5.177519, 5.561586, 6.070619], [5.175186, 5.564299, 14.155909], [3.435194, 2.692085, 6.071144], [3.436314, 2.693799, 14.155909], [3.363214, 2.784978, 22.284188], [0.039698, -0.048492, -0.030694], [0.0, 0.0, 8.089091], [-0.004791, 0.005322, 16.179577], [2.8705, 2.8705, 8.089091], [2.870813, 2.872089, 16.179589], [-0.009366, -0.00506, 4.048229], [0.0, 0.0, 12.133637], [0.010986, 0.008972, 20.215149], [2.886417, 2.875831, 4.063041], [2.8705, 2.8705, 12.133637], [2.835844, 2.864758, 20.212568], [2.890726, 5.549889, 2.021653], [2.925063, 5.510181, 10.111364], [2.917534, 5.516255, 18.213364], [5.689932, 2.626185, 2.033573], [5.686437, 2.639681, 10.111364], [5.684721, 2.651966, 18.22105], [2.817344, 0.229865, 6.069667], [2.815937, 0.230819, 14.155909], [0.055052, 3.099537, 6.068143], [0.054563, 3.101319, 14.155909], [0.044277, 3.104943, 22.156778], [1.230317, 1.635927, 23.880111], [1.287262, 1.582371, 32.074413], [1.288721, 1.580841, 40.186767], [4.087004, 1.225495, 24.594369], [4.112065, 1.24575, 32.643029], [4.120449, 1.255558, 40.758657], [4.098342, 1.275732, 0.423137], [1.590316, 4.457756, 23.92186], [1.628935, 4.49525, 32.135981], [1.625808, 4.495455, 40.238886], [4.490144, 4.116742, 24.597519], [4.453738, 4.158629, 32.704597], [4.448694, 4.16514, 40.812543], [4.47548, 4.116131, 0.458299], [0.409088, 0.027519, 26.292656], [0.378753, 0.066716, 34.418406], [0.384792, 0.083238, 42.531406], [2.483579, 2.938824, 26.294375], [2.495457, 2.912011, 34.418406], [2.489985, 2.922412, 42.524789], [1.301431, 1.567995, 28.651211], [1.287262, 1.582371, 36.762399], [1.309528, 1.57896, 44.859441], [4.118982, 1.246756, 28.069], [4.112065, 1.24575, 36.193783], [4.142369, 1.286073, 44.256745], [1.625037, 4.485688, 28.59445], [1.628935, 4.49525, 36.700831], [1.646252, 4.506515, 44.812805], [4.44915, 4.164392, 28.01081], [4.453738, 4.158629, 36.132215], [4.431951, 4.184395, 44.241444], [5.31029, 5.593565, 22.29056], [5.362798, 5.670236, 30.357607], [5.362247, 5.674284, 38.476208], [5.379427, 5.870777, 46.566255], [3.248123, 2.827354, 30.357945], [3.245543, 2.828989, 38.476208], [3.252633, 2.772337, 46.594902], [-0.015251, 0.021218, 24.277331], [0.0, 0.0, 32.389505], [0.000922, -0.003267, 40.504007], [2.877238, 2.861583, 24.268274], [2.8705, 2.8705, 32.389505], [2.867939, 2.874266, 40.503821], [2.863583, 2.886969, -0.001864], [0.006547, 0.002108, 28.329134], [0.0, 0.0, 36.447307], [0.000332, -0.020828, 44.559061], [2.868624, 2.865247, 28.329528], [2.8705, 2.8705, 36.447307], [2.877357, 2.881399, 44.550435], [2.905841, 5.588719, 26.325705], [2.8963, 5.610401, 34.418406], [2.897383, 5.616302, 42.527167], [5.684649, 2.80411, 26.307828], [5.69795, 2.775096, 34.418406], [5.686497, 2.745593, 42.5288], [2.825461, 0.177174, 22.188885], [2.846404, 0.128577, 30.366178], [2.8447, 0.130599, 38.476208], [2.856449, 0.129785, 46.562677], [0.045725, 2.968579, 30.367881], [0.04305, 2.965904, 38.476208], [0.050431, 2.75143, 46.575178]]}}, "run_times": ["r²SCAN relaxation of a strained layer in the DFT code, 4 runs (20 atoms): 35 to 153 s each on 16 vCPUs (AMD EPYC, Intel Xeon).", "r²SCAN bands and permittivity of a strained layer in the DFT code, 2 runs (20 atoms): 144 to 145 s each on 16 vCPUs (Intel Xeon).", "r²SCAN, HSE06, dielectric-dependent hybrid and spin–orbit levels of a strained layer in the DFT code, 2 runs (20 atoms): 153 to 219 s each on 16 vCPUs (AMD EPYC, Intel Xeon).", "r²SCAN relaxation of the superlattice (120 atoms): 245 s on 16 vCPUs (AMD EPYC)."]}